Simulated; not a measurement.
{"formula": "C11H21NO7", "space_group": "P2_1", "property": "relaxed structure and formation energy", "method": {"name": "r²SCAN+rVV10", "program": "dft", "known_error": "On molecular and organic crystals with hydrogen in our tests, none with a Hubbard U, it put 14 formation energies 0.1 eV per atom below their measured enthalpies, and made volumes 5% too small, on average. Its competing phases and elements may have used any of our builds. Put on one zero, their energies agreed within 0.13 meV per atom in nine of ten, but about one magnetic run in fifty ended in another state."}, "notes": ["The hull is built from a list of measured and predicted phases of these elements, in the same method. Most of those were relaxed by a learned potential and then loosely by DFT, which in a few left the potential's cell as it was.", "The formation energy leaves out zero-point energy, which matters with so much hydrogen, and in our tests those of compounds rich in N–H bonds lay 0.06 to 0.19 eV per atom below their measured enthalpies.", "The cohesive energy is relative to free atoms, and not to free molecules.", "An organic compound can lie far above the hull and still keep, since its bonds change only over high barriers.", "The groups are judged by their atoms' distances, and leave out bonds to metals.", "A label such as C1 counts that element's sites, in the structure's order.", "The formation energy is relative to graphite, H₂ molecules, O₂ molecules and N₂ molecules.", "Our list of phases has no other structure of this formula, so none was compared.", "In a crystal of molecules, the gap in r²SCAN+rVV10 was typically 35 to 45% narrower than by G₀W₀ in our tests."], "structure": {"cell": {"a": 4.951, "b": 7.866, "c": 16.761, "beta": 95.74}, "sites": [["C", "2a", 0.0224, 0, 0.1908], ["C", "2a", 0.0199, 0.1829, 0.1619], ["C", "2a", 0.0638, 0.4549, 0.557], ["C", "2a", 0.0884, 0.3352, 0.6985], ["C", "2a", 0.1074, 0.1972, 0.8349], ["C", "2a", 0.1202, 0.3754, 0.87], ["C", "2a", 0.2003, 0.4809, 0.4822], ["C", "2a", 0.2245, 0.3544, 0.6222], ["C", "2a", 0.2279, 0.1996, 0.7542], ["C", "2a", 0.3577, 0.7916, 0.6453], ["C", "2a", 0.4206, 0.9522, 0.6915], ["H", "2a", 0.1065, 0.6572, 0.1751], ["H", "2a", 0.0154, 0.9867, 0.704], ["H", "2a", 0.0923, 0.4627, 0.9777], ["H", "2a", 0.1261, 0.7996, 0.3157], ["H", "2a", 0.0873, 0.5691, 0.4415], ["H", "2a", 0.1216, 0.262, 0.2094], ["H", "2a", 0.1363, 0.1914, 0.1097], ["H", "2a", 0.2375, 0.9617, 0.2027], ["H", "2a", 0.1941, 0.7177, 0.0291], ["H", "2a", 0.2116, 0.3579, 0.452], ["H", "2a", 0.1757, 0.7295, 0.6623], ["H", "2a", 0.2406, 0.9663, 0.8694], ["H", "2a", 0.2677, 0.23, 0.5968], ["H", "2a", 0.3109, 0.707, 0.9105], ["H", "2a", 0.3345, 0.4126, 0.882], ["H", "2a", 0.3289, 0.8235, 0.5815], ["H", "2a", 0.4093, 0.5238, 0.4965], ["H", "2a", 0.424, 0.4145, 0.6349], ["H", "2a", 0.4708, 0.6169, 0.0443], ["H", "2a", 0.4442, 0.2296, 0.7651], ["H", "2a", 0.4702, 0.2051, 0.3453], ["O", "2a", -0.0055, 0.3781, 0.9423], ["O", "2a", 0.1053, 0.4959, 0.7372], ["O", "2a", 0.1641, 0.008, 0.4361], ["O", "2a", 0.2477, 0.7485, 0.8563], ["O", "2a", 0.2515, 0.0845, 0.8896], ["O", "2a", 0.3055, 0.6289, 0.0068], ["O", "2a", 0.3453, 0.5087, 0.2965], ["N", "2a", 0.2067, 0.0343, 0.7165]], "relaxed_in": "r²SCAN+rVV10", "before_relaxation": {"source": "a measured one from the Crystallography Open Database", "space_group": "P2_1", "cell": {"a": 5.008, "b": 8.002, "c": 17.346, "beta": 95.35}, "sites": [["C", "2a", 0.0058, 0, 0.191], ["C", "2a", 0.0118, 0.1799, 0.1625], ["C", "2a", 0.0717, 0.4626, 0.5628], ["C", "2a", 0.1032, 0.3416, 0.6998], ["C", "2a", 0.1308, 0.2032, 0.8315], ["C", "2a", 0.1393, 0.3776, 0.8666], ["C", "2a", 0.2049, 0.4935, 0.4897], ["C", "2a", 0.2341, 0.3631, 0.6248], ["C", "2a", 0.2469, 0.2088, 0.7526], ["C", "2a", 0.3853, 0.7983, 0.6548], ["C", "2a", 0.4426, 0.9627, 0.6942], ["H", "2a", 0.0595, 0.664, 0.1759], ["H", "2a", 0.0697, 0.9983, 0.7079], ["H", "2a", 0.0882, 0.4437, 0.9685], ["H", "2a", 0.0894, 0.8099, 0.3121], ["H", "2a", 0.0993, 0.5746, 0.4574], ["H", "2a", 0.1075, 0.2496, 0.2034], ["H", "2a", 0.1144, 0.1843, 0.1164], ["H", "2a", 0.1949, 0.9609, 0.2026], ["H", "2a", 0.1958, 0.7014, 0.0287], ["H", "2a", 0.2162, 0.3883, 0.4613], ["H", "2a", 0.2316, 0.7453, 0.6759], ["H", "2a", 0.2464, 0.9935, 0.8702], ["H", "2a", 0.2692, 0.251, 0.6038], ["H", "2a", 0.3049, 0.7185, 0.9021], ["H", "2a", 0.3303, 0.4133, 0.8779], ["H", "2a", 0.3442, 0.8165, 0.5991], ["H", "2a", 0.3857, 0.5378, 0.5031], ["H", "2a", 0.4095, 0.419, 0.6366], ["H", "2a", 0.4337, 0.6174, 0.0385], ["H", "2a", 0.4407, 0.24, 0.7615], ["H", "2a", 0.4573, 0.2256, 0.3365], ["O", "2a", 0.0121, 0.375, 0.9371], ["O", "2a", 0.1207, 0.4993, 0.7386], ["O", "2a", 0.1526, 0.0123, 0.4295], ["O", "2a", 0.248, 0.7489, 0.8572], ["O", "2a", 0.2816, 0.0928, 0.8832], ["O", "2a", 0.2953, 0.6327, 0.0073], ["O", "2a", 0.3273, 0.5191, 0.2951], ["N", "2a", 0.2286, 0.0454, 0.7161]]}}, "values": {"formation_energy_eV_per_atom": -0.478, "energy_above_hull_meV_per_atom": 152, "cohesive_energy_eV_per_atom": 4.44, "band_gap_eV": 4.11, "gap_is_direct": false, "least_direct_gap_eV": 4.14, "density_g_per_cm3": 1.43, "volume_Å3_per_atom": 8.12, "magnetic_order": "none", "covalent_groups_of_non_metals_per_formula_unit": {"C11H19NO6": 1, "H2O": 1}, "dimensions_of_bonding": 0, "is_polar": true, "nearest_neighbours_Å": {"H–O": 0.98, "H–N": 1.02, "C–H": 1.09, "C–O": 1.22}, "neighbours": {"C1, C4, C5 and C6": "1 H at 1.10 to 1.11 Å, 1 O at 1.42 Å and 2 C at 1.51 to 1.54 Å", "C2": "2 H at 1.09 and 1.10 Å (108° apart), 1 O at 1.43 Å and 1 C at 1.52 Å (O–C–C 113°)", "C3": "1 O at 1.22 Å and 2 C at 1.50 and 1.51 Å", "C7 and C10": "3 H at 1.09 to 1.10 Å and 1 C at 1.50 Å", "C8": "2 H at 1.10 Å (105° apart) and 2 C at 1.51 Å (C–C–C 115°)", "C9": "1 H at 1.09 Å, 1 N at 1.45 Å and 2 C at 1.53 and 1.54 Å", "C11": "1 O at 1.24 Å, 1 N at 1.34 Å and 1 C at 1.50 Å", "H1, H4, H5, H6, H7, H8, H10, H11, H13, H15, H16, H17, H18, H20 and H21": "1 C at 1.09 to 1.11 Å", "H2": "1 N at 1.02 Å, facing 1 O at 1.79 Å (N–H···O 150°)", "H3, H9, H12, H14 and H19": "1 O at 0.98 to 0.99 Å, facing 1 O at 1.67 to 1.73 Å (O–H···O 159 to 177°)", "O1, O4 and O5": "1 H at 0.99 Å and 1 C at 1.42 to 1.43 Å", "O2": "2 C at 1.42 Å (113° apart)", "O3 and O7": "1 C at 1.22 to 1.24 Å", "O6": "2 H at 0.98 and 0.99 Å (107° apart)", "N": "1 H at 1.02 Å and 2 C at 1.34 and 1.45 Å (C–N–C 123°)"}, "lowest_mixture_of_other_formulas": [{"formula": "H2O", "space_group": "R-3", "share_of_atoms": 0.45, "formation_energy_eV_per_atom": -1.067, "structure_is_from": "the Materials Project"}, {"formula": "C", "share_of_atoms": 0.25}, {"formula": "NH3·H2O", "space_group": "Pbca", "share_of_atoms": 0.175, "formation_energy_eV_per_atom": -0.675}, {"formula": "CH4", "space_group": "I-43m", "share_of_atoms": 0.125, "formation_energy_eV_per_atom": -0.258, "structure_is_from": "the Materials Project"}], "energy_above_that_mixture_meV_per_atom": 152}, "measured": ["Measured at 173 K: a = 5.008 Å, b = 8.002 Å, c = 17.346 Å and β = 95.35° (Johnson and Tanaka, Organic & biomolecular chemistry, 2016; COD 7154774). The relaxed volume is 6.2% smaller. In the measured cell, the relaxed fractional coordinates put every atom but H within 0.21 Å of its measured place, and every H within 0.36 Å. A measured place of H is often rough, above all where it was found with X-rays, which hardly see H and put it too near the atom that it is bonded to."], "notes_on_the_results": {"notes": ["DFT reaches this structure both by itself and after a learned potential has taken the relaxation's first steps. No distortion of lower symmetry was looked for, except any that an order of spins or orbitals brings, so the crystal may be unstable against one.", "Its volume ends 6% smaller than in the measured structure from which it began. The calculation leaves out thermal and zero-point expansion.", "The strongest bonds, judged by their lengths, form separate C₁₁H₁₉O₆N and H₂O groups, and the shortest contact between those is H–O at 1.67 Å. Between atoms other than H it is O–O at 2.65 Å.", "No moments survive from a start with parallel spins.", "The band gap is indirect, from a point near k = (0.5, 0.4, −0.17) to a point near k = (0.36, 0, 0). The least direct gap lies at the zone-boundary point k = (0.5, 0, −0.5). Here k is in the reciprocal axes of the conventional cell."]}, "run_times": {"relaxation_and_ground_state": ["The learned potential PET-MAD, first guess at the structure, which DFT may not use (80 atoms): 74 s on 4 vCPUs (AMD EPYC).", "r²SCAN+rVV10 single point, 2 runs (80 atoms, 16 k-points, spin-polarised): 15 to 24 s each on 16 vCPUs.", "r²SCAN+rVV10 relaxation, 3 runs (80 atoms): from 24 s (64 k-points, 2 steps) to 88 s (16 k-points, 13 steps) on 16 vCPUs, summing to 2.5 min.", "r²SCAN+rVV10 single point with band energies, 3 runs (80 atoms, 16 k-points): from 24 s (bands at 45 k-points) to 25 s (bands at 23 k-points) on 16 vCPUs (AMD EPYC), summing to 74 s.", "Together these used 75 vCPU-minutes."]}}